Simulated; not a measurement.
{"material": "amorphous Ti₀.₉Sc₀.₁O₁.₉₅ on 4H-SiC", "family": "amorphous insulators on GaN and silicon carbide", "design": {"channel": "4H-SiC", "host": "Ti", "guest": "Sc", "share": 0.1, "nitrogen": 0}, "what": "one cell of amorphous Ti₀.₉Sc₀.₁O₁.₉₅", "formula": "Sc4Ti32O70", "method": "Quenched from the melt with the learned potential PET-MAD, which also gave the vibrations, and relaxed with its cell in r²SCAN (our DFT code). The gap with vibrations is from one snapshot, so its difference from the gap at rest is noisy. A gap is at Γ. It passes over one filled level for every 20 anions, and up to as many empty ones that are spread over fewer than ten atoms. Our DFT code is version 0.2.0, and VASP is version 6.6.1, in our patched build r10. PET-MAD gives forces in two ways, as the gradient of its energy and by a quicker direct prediction, which needn't agree with it. This cell was quenched with the gradient, and the glasses in the method's own check against measurements with the direct forces. The optical permittivity is from r²SCAN in VASP.", "check_against_measurements": {"summary": "Barriers for holes were compared with 18 photoemission values from three groups, mostly of simple oxides on GaN. A change of insulator within one group's values was 0.63 eV off, against 1.03 eV for predicting no change, but among the metal oxides alone it was hardly better than predicting no change. Barriers for electrons failed the same check (1.6 eV off, no better than no change), and oxynitrides, the interface's own dipole and the other properties are unchecked.", "properties": {"barrier for holes": {"bar": "missed, with an error in a change of 0.63 eV, where 0.5 was allowed and predicting no change gives 1.03", "least_change_taken_as_resolved": "0.65 eV"}}, "failed": {"barrier for electrons": "an error in a change of 1.63 eV, against a bar of 0.50 and 1.60 for predicting no change"}}, "known_limit": "Against 12 measured cases on GaN and SiC, ten of this method's conduction edges were within about 0.8 eV, as often high as low. MgO's was about 3 eV too low, and that of an oxide of Al and Ti 1.5 eV too high. So a change in the barrier for electrons between insulators was no better than predicting none.", "caveats": ["By our own rule, a cell is partly crystallised if its cations' strongest Bragg peak is over half a perfect crystal's. Glassy ones have 0.15 to 0.4 of it, and some lie between.", "The hybrid's gaps of these glasses can miss those of real films by about 2 eV either way. Silica's is 9.9 eV against a measured 8.9 (Afanas'ev and Stesmans, 2000), and MgO's barriers on GaN are 2.3 eV for holes and 0.1 for electrons, against a measured 1.2 and 2.8 (Supardan and colleagues, 2019)."], "quench_ps": 14.4, "partly_crystallised": false, "density_g_cm3": 3.262, "optical_permittivity_zz": 4.425, "gap_ev": {"r2scan": 3.345, "hse06": 4.538, "dielectric_dependent_pbe0": 5.072, "dielectric_dependent_pbe0_with_vibrations": 4.776}, "cations": {"Sc": {"anions_around": 5.5, "median_bond_angstrom": 2.075}, "Ti": {"anions_around": 5.219, "median_bond_angstrom": 1.911}}, "largest_force_left_ev_angstrom": 0.04, "structure_from_learned_potential": {"lattice_angstrom": [[11.239, 0.0, 0.0], [0.0, 11.239, 0.0], [0.0, 0.0, 11.239]], "sites_fractional": [["O", 0.9495, 0.8589, 0.3465], ["Sc", 0.7264, 0.9373, 0.8611], ["Ti", 0.9531, 0.0331, 0.3268], ["Ti", 0.9705, 0.8061, 0.6844], ["Ti", 0.8847, 0.0911, 0.6554], ["Ti", 0.6491, 0.4743, 0.7158], ["O", 0.635, 0.845, 0.7307], ["O", 0.5005, 0.1851, 0.1396], ["O", 0.36, 0.6903, 0.5298], ["O", 0.4124, 0.9619, 0.6643], ["O", 0.3132, 0.2391, 0.0469], ["O", 0.3264, 0.4486, 0.7628], ["O", 0.6413, 0.8781, 0.5056], ["Ti", 0.2471, 0.9596, 0.2857], ["O", 0.1874, 0.6024, 0.8521], ["Ti", 0.8562, 0.377, 0.5297], ["Sc", 0.7455, 0.6378, 0.5273], ["Ti", 0.37, 0.3578, 0.6361], ["Sc", 0.733, 0.4424, 0.0622], ["Ti", 0.4287, 0.2349, 0.2837], ["O", 0.9722, 0.9693, 0.1469], ["O", 0.8767, 0.9283, 0.734], ["O", 0.3407, 0.3708, 0.2474], ["O", 0.8798, 0.0187, 0.4925], ["O", 0.383, 0.9259, 0.1611], ["Ti", 0.7857, 0.8772, 0.4348], ["Ti", 0.1893, 0.6378, 0.2365], ["O", 0.7241, 0.3147, 0.4753], ["O", 0.0385, 0.0958, 0.6903], ["Ti", 0.5961, 0.7014, 0.8197], ["O", 0.1624, 0.8107, 0.2276], ["O", 0.9986, 0.6398, 0.2562], ["O", 0.5113, 0.233, 0.4182], ["O", 0.571, 0.7757, 0.175], ["O", 0.3889, 0.0228, 0.9393], ["Ti", 0.4106, 0.1023, 0.7938], ["O", 0.7515, 0.7505, 0.8965], ["Ti", 0.6632, 0.2021, 0.8453], ["Ti", 0.0689, 0.0236, 0.0202], ["O", 0.6232, 0.6317, 0.6615], ["O", 0.107, 0.0399, 0.3419], ["O", 0.0116, 0.3655, 0.4243], ["O", 0.4522, 0.6317, 0.056], ["Ti", 0.4839, 0.314, 0.0226], ["Ti", 0.3706, 0.5834, 0.4167], ["O", 0.1018, 0.3185, 0.1711], ["O", 0.1233, 0.8307, 0.6444], ["O", 0.0888, 0.5318, 0.61], ["O", 0.0402, 0.726, 0.0412], ["Ti", 0.2456, 0.3757, 0.1174], ["O", 0.4383, 0.2078, 0.6464], ["O", 0.7589, 0.7224, 0.3614], ["O", 0.7132, 0.9618, 0.039], ["O", 0.7535, 0.9567, 0.2922], ["O", 0.2963, 0.9096, 0.4213], ["O", 0.3495, 0.6587, 0.2646], ["O", 0.5369, 0.8242, 0.9349], ["Ti", 0.3614, 0.0774, 0.085], ["O", 0.325, 0.4328, 0.4911], ["Ti", 0.8831, 0.6854, 0.9643], ["Ti", 0.8396, 0.5961, 0.2775], ["O", 0.7991, 0.1153, 0.8136], ["O", 0.5263, 0.5606, 0.3589], ["O", 0.6584, 0.0997, 0.5886], ["Ti", 0.1473, 0.437, 0.4972], ["O", 0.0794, 0.3647, 0.8311], ["O", 0.9825, 0.7152, 0.8224], ["O", 0.5549, 0.4328, 0.1237], ["O", 0.4387, 0.6519, 0.8152], ["O", 0.5839, 0.0514, 0.7998], ["O", 0.3656, 0.4337, 0.9903], ["Ti", 0.16, 0.4704, 0.7498], ["Ti", 0.7113, 0.8663, 0.1611], ["Ti", 0.1348, 0.7556, 0.9182], ["O", 0.7026, 0.5828, 0.1777], ["O", 0.2893, 0.7541, 0.9807], ["O", 0.4852, 0.2363, 0.8742], ["O", 0.1072, 0.915, 0.9069], ["O", 0.6736, 0.3026, 0.7237], ["O", 0.8613, 0.4252, 0.1982], ["O", 0.7979, 0.4903, 0.6385], ["O", 0.896, 0.253, 0.6228], ["O", 0.0431, 0.1547, 0.934], ["O", 0.638, 0.5322, 0.8647], ["Ti", 0.3452, 0.5878, 0.9251], ["Ti", 0.4424, 0.8017, 0.0566], ["Sc", 0.2899, 0.8442, 0.582], ["Ti", 0.9946, 0.8059, 0.2032], ["O", 0.198, 0.0428, 0.1084], ["O", 0.8669, 0.7592, 0.5647], ["O", 0.1887, 0.5559, 0.3793], ["O", 0.9068, 0.1824, 0.275], ["O", 0.526, 0.4155, 0.6111], ["O", 0.6692, 0.2907, 0.9838], ["Ti", 0.9714, 0.3256, 0.2619], ["Ti", 0.5756, 0.9604, 0.6358], ["O", 0.1895, 0.3315, 0.6263], ["O", 0.8598, 0.5359, 0.9763], ["Ti", 0.5959, 0.2466, 0.5565], ["O", 0.1993, 0.5389, 0.1118], ["Ti", 0.1063, 0.2033, 0.7926], ["Ti", 0.5405, 0.5924, 0.199], ["O", 0.2574, 0.1554, 0.7939], ["O", 0.835, 0.52, 0.4177], ["O", 0.3298, 0.1135, 0.2814], ["O", 0.8398, 0.7609, 0.128]]}, "structure_after_r2scan": {"lattice_angstrom": [[11.355, -0.133, 0.192], [-0.133, 11.397, -0.283], [0.192, -0.283, 11.149]], "sites_fractional": [["O", 0.9492, 0.8591, 0.3485], ["Sc", 0.7288, 0.943, 0.8577], ["Ti", 0.9531, 0.0315, 0.3314], ["Ti", 0.9757, 0.8118, 0.6918], ["Ti", 0.8919, 0.0935, 0.6552], ["Ti", 0.6476, 0.4752, 0.7146], ["O", 0.6285, 0.8466, 0.7374], ["O", 0.4983, 0.191, 0.1368], ["O", 0.3587, 0.7043, 0.5301], ["O", 0.4115, 0.9687, 0.663], ["O", 0.3145, 0.2386, 0.0515], ["O", 0.3246, 0.4432, 0.7638], ["O", 0.6459, 0.8721, 0.5118], ["Ti", 0.2444, 0.9645, 0.2848], ["O", 0.1874, 0.5931, 0.8535], ["Ti", 0.8574, 0.3711, 0.5302], ["Sc", 0.7661, 0.6333, 0.5398], ["Ti", 0.3706, 0.3636, 0.6262], ["Sc", 0.7421, 0.4352, 0.0632], ["Ti", 0.4221, 0.2424, 0.2827], ["O", 0.9745, 0.9634, 0.1509], ["O", 0.8843, 0.9333, 0.7454], ["O", 0.3393, 0.3763, 0.2494], ["O", 0.8762, 0.0162, 0.4969], ["O", 0.3811, 0.9309, 0.1584], ["Ti", 0.7874, 0.8681, 0.4352], ["Ti", 0.1842, 0.6429, 0.2402], ["O", 0.7275, 0.3085, 0.4719], ["O", 0.0438, 0.1024, 0.6911], ["Ti", 0.5958, 0.7036, 0.8213], ["O", 0.156, 0.8144, 0.2247], ["O", 0.9942, 0.6416, 0.2544], ["O", 0.5034, 0.2505, 0.4157], ["O", 0.5752, 0.7722, 0.1755], ["O", 0.3875, 0.0307, 0.9315], ["Ti", 0.4079, 0.1097, 0.7872], ["O", 0.7495, 0.7523, 0.8925], ["Ti", 0.6617, 0.2069, 0.8353], ["Ti", 0.0728, 0.0145, 0.0253], ["O", 0.6314, 0.6303, 0.6625], ["O", 0.1045, 0.0422, 0.3455], ["O", 0.0145, 0.3638, 0.4215], ["O", 0.4491, 0.6259, 0.0611], ["Ti", 0.4812, 0.3156, 0.0219], ["Ti", 0.3623, 0.5972, 0.4116], ["O", 0.1026, 0.3157, 0.1703], ["O", 0.1258, 0.838, 0.6447], ["O", 0.0897, 0.5256, 0.617], ["O", 0.0365, 0.7172, 0.0383], ["Ti", 0.2469, 0.3778, 0.1206], ["O", 0.4322, 0.2153, 0.6447], ["O", 0.7665, 0.7091, 0.3735], ["O", 0.7195, 0.9651, 0.0372], ["O", 0.7541, 0.9436, 0.2949], ["O", 0.2916, 0.9169, 0.4182], ["O", 0.3366, 0.6806, 0.2703], ["O", 0.5299, 0.8212, 0.9456], ["Ti", 0.3616, 0.0792, 0.0819], ["O", 0.3254, 0.4507, 0.4896], ["Ti", 0.8782, 0.6861, 0.9579], ["Ti", 0.8437, 0.5832, 0.2825], ["O", 0.7968, 0.1214, 0.8005], ["O", 0.5136, 0.5678, 0.3452], ["O", 0.6345, 0.0987, 0.5747], ["Ti", 0.1506, 0.4386, 0.4944], ["O", 0.0797, 0.3544, 0.8337], ["O", 0.9854, 0.7141, 0.8203], ["O", 0.56, 0.4359, 0.1138], ["O", 0.4392, 0.6457, 0.8186], ["O", 0.5846, 0.0546, 0.7966], ["O", 0.3646, 0.4287, 0.9906], ["Ti", 0.1598, 0.4586, 0.7485], ["Ti", 0.7129, 0.8668, 0.1533], ["Ti", 0.1383, 0.7455, 0.9195], ["O", 0.7124, 0.5785, 0.1801], ["O", 0.2875, 0.7439, 0.9883], ["O", 0.4877, 0.2407, 0.8704], ["O", 0.1156, 0.9047, 0.9103], ["O", 0.6693, 0.3042, 0.7145], ["O", 0.8652, 0.4174, 0.1963], ["O", 0.8028, 0.4867, 0.6438], ["O", 0.8977, 0.2482, 0.6145], ["O", 0.0372, 0.1432, 0.9484], ["O", 0.6313, 0.5361, 0.863], ["Ti", 0.3445, 0.5811, 0.927], ["Ti", 0.4384, 0.7942, 0.0692], ["Sc", 0.2878, 0.856, 0.5787], ["Ti", 0.9923, 0.8033, 0.2005], ["O", 0.1997, 0.0429, 0.1103], ["O", 0.8757, 0.7645, 0.5712], ["O", 0.1841, 0.5604, 0.3797], ["O", 0.9097, 0.1758, 0.2775], ["O", 0.5272, 0.4178, 0.608], ["O", 0.6751, 0.2887, 0.9778], ["Ti", 0.971, 0.3193, 0.2611], ["Ti", 0.5739, 0.9592, 0.6385], ["O", 0.1946, 0.3344, 0.614], ["O", 0.8526, 0.5378, 0.9673], ["Ti", 0.592, 0.2472, 0.5512], ["O", 0.202, 0.5376, 0.1158], ["Ti", 0.1049, 0.1945, 0.8108], ["Ti", 0.5499, 0.5944, 0.1912], ["O", 0.2564, 0.1555, 0.7991], ["O", 0.8436, 0.5116, 0.4221], ["O", 0.3258, 0.1192, 0.2844], ["O", 0.8384, 0.7646, 0.1206]]}, "run_times": ["r²SCAN and HSE06 on the channel's crystal in our DFT code (8 atoms): 8 s on 16 vCPUs (Intel Xeon).", "melt and quench of the insulator on the channel with PET-MAD, 10 runs (283 atoms): 790 to 1,764 s each on 16 vCPUs (AMD EPYC, Intel Xeon).", "r²SCAN relaxation of the stack in our DFT code, 10 runs (379 atoms): 223 to 620 s each on 16 vCPUs (AMD EPYC, Intel Xeon).", "melt, quench and vibrations of the glass with PET-MAD, on its energy's gradient, 6 runs (106 atoms): 3,785 to 3,989 s each on 4 vCPUs (AMD EPYC).", "r²SCAN relaxation of the glass in our DFT code, 6 runs (106 atoms): 157 to 917 s each on 16 vCPUs (AMD EPYC, Intel Xeon).", "levels of the glass in our DFT code, once with HSE06 and twice with dielectric-dependent PBE0, 6 runs (106 atoms): 268 to 999 s each on 16 vCPUs (AMD EPYC, Intel Xeon)."]}